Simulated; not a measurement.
{"formula": "MnF2", "space_group": "P4_2/mnm", "property": "relaxed structure and ground state", "method": {"name": "revPBE", "program": "dft", "in_general": "The crystal is relaxed with density functional theory in a plane-wave PAW code, using revPBE, a GGA functional, with spin. DFT starts from a learned potential's guess (PET-MAD or PET-OMat) where that lies near the starting structure, and from the starting structure too where the guess goes far. A few collinear magnetic orders are tried wherever a moment survives, and the relaxation keeps the starting symmetry unless such an order lowers it. All this is at 0 K, for perfectly ordered crystals, without zero-point energy, spin–orbit coupling, a Hubbard U or long-range dispersion forces."}, "structure": {"cell": {"a": 5.009, "c": 3.352}, "sites": [["Mn", "2a", 0, 0, 0], ["F", "4f", 0.3042, 0.3042, 0]], "relaxed_in": "revPBE", "starting_structure": "a measured one from the Crystallography Open Database", "before_relaxation": {"space_group": "P4_2/mnm", "cell": {"a": 4.874, "c": 3.311}, "sites": [["Mn", "2a", 0, 0, 0], ["F", "4f", 0.3053, 0.3053, 0]]}}, "values": {"volume_Å3_per_atom": 14.02, "density_g_per_cm3": 3.67, "formation_energy_eV_per_atom": -2.314, "band_gap_eV": 2.5, "least_direct_gap_eV": 2.54, "magnetic_order": "antiferromagnetic", "net_spin_moment_μB_per_formula_unit": 0.0, "largest_atomic_spin_moment_μB": 4.22}, "measured": ["Measured at an unlisted temperature: a = 4.874 Å and c = 3.311 Å (Baur and Khan, Acta Crystallographica B, 1971; COD 9007535). The relaxed volume is 6.9% larger. In the measured cell, the relaxed fractional coordinates put every atom within 0.01 Å of its measured place."], "notes_on_the_results": {"notes": ["Relaxed MnF₂: space group P4_2/mnm, 6 atoms in the primitive cell, 14.02 Å³ per atom, 3.67 g/cm³", "Neighbours: Mn has 6 F (2 at 2.16 and 4 at 2.18 Å) [MnF₆ octahedron, angles 79 to 101°]. F has 3 Mn (1 at 2.16 and 2 at 2.18 Å). The shortest Mn–Mn distance is 3.35 Å.", "Formation energy: −2.314 eV per atom, from α-Mn (space group I-43m, taken as ferrimagnetic, unlike the real metal) and F₂ molecules.", "Magnetism: antiferromagnetic, with no net moment. Spins are parallel out to 3.35 Å, and opposed in all of the Mn–Mn pairs at 3.92 Å and in none at 5.01 Å. The spins form alternating (100) layers, 2.5 Å apart. The moments within atomic spheres, whose radii are about 0.4 of each atom's shortest bond and so grow with it, are Mn ±4.22 μB.", "This is the lowest state found from nine collinear starts. On the structure relaxed from parallel spins, rougher runs with fewer k-points give the states these energies in meV per Mn, by the share of Mn–Mn pairs that are opposed: this order (none at 3.36 Å, all at 3.93 Å and none at 5.03 Å), −39; half at 3.36 Å, 3/4 at 3.93 Å and none at 5.03 Å, −31; all at 3.36 Å, half at 3.93 Å and none at 5.03 Å, −24; all at 3.36 Å, half at 3.93 Å and half at 5.03 Å, −24; parallel, 0. With each relaxed and with the full k-points, this state lies 40 meV per Mn below parallel spins. The list leaves out further states, from −23 up.", "Band gap (revPBE): 2.50 eV, indirect, from X to Γ. The least direct gap is 2.54 eV, at Γ."]}, "run_times": {"this_calculation": ["revPBE single point, 13 runs (spin-polarised): from 2 s (6 atoms, 72 k-points, light settings) to 21 s (6 atoms, 432 k-points) on 4 vCPUs (Intel Xeon), summing to 94 s.", "revPBE relaxation, 2 runs (6 atoms, spin-polarised, 6 steps): 14 s (175 k-points) and 73 s (432 k-points) on 4 vCPUs (Intel Xeon).", "revPBE single point with band energies, 2 runs (6 atoms, 432 k-points, spin-polarised): 11 s (bands at 24 k-points) and 14 s (bands at 138 k-points) on 4 vCPUs (Intel Xeon).", "Together these used 14 vCPU-minutes."]}}